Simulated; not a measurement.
{"formula": "Zr6Zn23B", "space_group": "Fm-3m", "property": "orbital make-up of the electronic states", "method": {"name": "r²SCAN, with Löwdin's projections of the states", "program": "our DFT code", "known_error": "In our tests on 61 crystals, our DFT code and VASP agreed within 0.05 eV on a centre and 1 point on a share nine times in ten, but another choice of orbitals often changes a share by 10 to 60% of itself, and typically moves a centre by 0.1 eV, or by 0.3 for an early metal's d and 0.7 for a metal's p."}, "notes": ["Our DFT code projects the states on free atoms' orbitals, made orthogonal by Löwdin's method, and our own script averages over energy, so counts and shares are approximate.", "A shell's centre is the mean energy of the middle 80% of its filled states, over all its element's atoms, and its marks are the means around their 10% and 90% points. Its count includes its share of the bonds, so a formally empty shell has one too.", "In our tests against measurement (in arXiv:1505.05245 and arXiv:2007.11150), r²SCAN put the d states of Zn and Cd 1.6 to 3.2 eV too high.", "Energies are from the Fermi level, and states are counted down to −17 eV. A shell may have gaps between its marks, so its centre is a mean and needn't be a level. Weight in a distant band can pull a mark far out, and the centre too.", "Densities of states are of both spins, and are converged to about 5%, except beside narrow peaks and in dips. Those at the Fermi level are averaged over about 0.1 eV, so beside a steep edge they take in its tail."], "caution": "Some of these results are doubtful; see the notes after them.", "structure": {"cell": {"a": 12.184}, "sites": [["Zr", "24e", 0.3039, 0, 0], ["Zn", "4a", 0, 0, 0], ["Zn", "24d", 0, 0.25, 0.25], ["Zn", "32f", 0.1216, 0.1216, 0.1216], ["Zn", "32f", 0.331, 0.331, 0.331], ["B", "4b", 0.5, 0.5, 0.5]], "relaxed_in": "r²SCAN", "starting_structure": "a guess, made by putting other elements into another crystal's structure, and relaxing or resizing it with learned potentials"}, "values": {"filled_shells": {"Zr 4d": {"electrons_per_atom": 3.6, "centre_eV": -2.19, "lower_mark_eV": -6.1, "upper_mark_eV": -0.6}, "Zn 3d": {"electrons_per_atom": 10.0, "centre_eV": -7.91, "lower_mark_eV": -8.6, "upper_mark_eV": -7.3}, "B 2p": {"electrons_per_atom": 2.6, "centre_eV": -2.41, "lower_mark_eV": -4.0, "upper_mark_eV": -1.4}}, "states_at_the_fermi_level_per_eV_per_atom": 0.33, "mean_states_per_eV_per_atom_in_ranges_from_the_fermi_level": {"−1.5 to 0 eV": 0.35, "−0.3 to 0 eV": 0.21, "0 to 0.3 eV": 0.4, "0 to 1.5 eV": 0.38}, "shares_at_the_fermi_level_percent": {"Zr 4d": 53, "Zn 3d": 2, "B 2p": 1, "the rest": 44}, "states_at_the_fermi_level_per_eV_per_atom_of_its_element": {"Zr 4d": 0.88, "Zn 3d": 0.009, "B 2p": 0.068}}, "ground_state": {"method": "r²SCAN", "program": "our DFT code", "energy_above_hull_meV_per_atom": 0, "magnetic_order": "none"}, "notes_on_the_results": {"notes": ["Within 1.5 eV of the Fermi level the density of states, per eV and atom and averaged over about 0.1 eV, is highest (0.57) at +0.75 eV. It stays above half of that from −0.03 to +0.93 eV. Within 1.5 eV of the Fermi level it is lowest (0.14) at +1.10 eV.", "The rest of the states lies in shells that aren't named, such as most elements' outer s, or in no orbital, as between the atoms. At the Fermi level it is so large that the named shells are a poor description. Most metals' empty p shells aren't projected on, so their neighbours' counts and shares take in part of that weight."]}, "run_times": {"this_property": ["Our DFT code, r²SCAN single point with density of states (30 atoms, 5×5×5 k-mesh, 10×10×10 k-mesh for the density of states): 78 s on 16 vCPUs (Intel Xeon)."]}}